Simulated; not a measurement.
{"formula": "YIn2GeTe4", "space_group": "P2/m", "property": "orbital make-up of the electronic states", "method": {"name": "r²SCAN+rVV10, with Löwdin's projections of the states", "program": "our DFT code", "known_error": "In our tests on 61 crystals, our DFT code and VASP agreed within 0.05 eV on a centre and 1 point on a share nine times in ten, but another choice of orbitals often changes a share by 10 to 60% of itself, and typically moves a centre by 0.1 eV, or by 0.3 for an early metal's d and 0.7 for a metal's p."}, "notes": ["Our DFT code projects the states on free atoms' orbitals, made orthogonal by Löwdin's method, and our own script averages over energy, so counts and shares are approximate.", "A shell's centre is the mean energy of the middle 80% of its filled states, over all its element's atoms, and its marks are the means around their 10% and 90% points. Its count includes its share of the bonds, so a formally empty shell has one too.", "Energies are from the Fermi level, and states are counted down to −17 eV. A shell may have gaps between its marks, so its centre is a mean and needn't be a level. Weight in a distant band can pull a mark far out, and the centre too.", "Densities of states are of both spins, and are converged to about 5%, except beside narrow peaks and in dips. Those at the Fermi level are averaged over about 0.1 eV, so beside a steep edge they take in its tail.", "The rest of the states lies in shells that aren't named, such as most elements' outer s, or in no orbital, as between the atoms. Most metals' empty p shells aren't projected on, so their neighbours' counts and shares take in part of that weight.", "The d shell of Y is wide enough to take in part of the neighbours' states, so its weight in the filled states and at the Fermi level can be too high.", "These states are calculated without spin–orbit coupling, which would split In 5p and Te 5p."], "values": {"filled_shells": {"Y 4d": {"electrons_per_atom": 1.9, "centre_eV": null, "lower_mark_eV": null, "upper_mark_eV": -0.5}, "In 5s": {"electrons_per_atom": 1.7, "centre_eV": -3.86, "lower_mark_eV": -6.9, "upper_mark_eV": -0.3}, "In 5p": {"electrons_per_atom": 1.4, "centre_eV": null, "lower_mark_eV": null, "upper_mark_eV": -1.6}, "Ge 4s": {"electrons_per_atom": 1.9, "centre_eV": -7.3, "lower_mark_eV": -10.5, "upper_mark_eV": -1.4}, "Ge 4p": {"electrons_per_atom": 2.1, "centre_eV": null, "lower_mark_eV": null, "upper_mark_eV": -1.1}, "Te 5s": {"electrons_per_atom": 1.7, "centre_eV": -11.33, "lower_mark_eV": -12.0, "upper_mark_eV": -8.5}, "Te 5p": {"electrons_per_atom": 4.4, "centre_eV": -2.81, "lower_mark_eV": -5.3, "upper_mark_eV": -1.1}}, "states_at_the_fermi_level_per_eV_per_atom": 0.37, "mean_states_per_eV_per_atom_in_ranges_from_the_fermi_level": {"−1.5 to 0 eV": 0.42, "−0.3 to 0 eV": 0.42, "0 to 0.3 eV": 0.26, "0 to 1.5 eV": 0.14}, "shares_at_the_fermi_level_percent": {"Te 5p": 38, "In 5s": 32, "Y 4d": 13, "Ge 4p": 6, "In 5p": 3, "Te 5s": 3, "Ge 4s": 2, "the rest": 3}, "states_at_the_fermi_level_per_eV_per_atom_of_its_element": {"Y 4d": 0.38, "In 5s": 0.48, "In 5p": 0.046, "Ge 4s": 0.058, "Ge 4p": 0.18, "Te 5s": 0.021, "Te 5p": 0.28}}, "structure": {"cell": {"a": 7.605, "b": 4.313, "c": 7.821, "beta": 108.66}, "sites": [["Y", "1a", 0, 0, 0], ["In", "1f", 0, 0.5, 0.5], ["In", "1g", 0.5, 0, 0.5], ["Ge", "1e", 0.5, 0.5, 0], ["Te", "2m", 0.2564, 0, 0.7669], ["Te", "2n", 0.2475, 0.5, 0.2333]], "relaxed_in": "r²SCAN+rVV10", "starting_structure": "a calculated one from the Alexandria database"}, "ground_state": {"method": "r²SCAN+rVV10", "program": "our DFT code", "energy_above_hull_meV_per_atom": 135, "magnetic_order": "none"}, "notes_on_the_results": {"notes": ["Part of Y 4d lies far down, among the s bands, which pull its lower mark down to −9.7 eV, and can pull its centre too, which comes out at −3.08 eV, so neither is given as a value.", "Part of In 5p lies far down, among the s bands, which pull its lower mark down to −11.5 eV, and can pull its centre too, which comes out at −4.76 eV, so neither is given as a value.", "Part of Ge 4p lies far down, among the s bands, which pull its lower mark down to −9.7 eV, and can pull its centre too, which comes out at −3.64 eV, so neither is given as a value.", "Within 1.5 eV of the Fermi level the density of states, per eV and atom and averaged over about 0.1 eV, is highest (0.70) at the lower end of that range. Within 1.5 eV of the Fermi level it is lowest (0.016) at +1.00 eV."]}, "run_times": {"this_property": ["Our DFT code, r²SCAN+rVV10 single point with density of states (8 atoms, 200 k-points, 1,215-point k-mesh for the density of states): 24 s on 16 vCPUs (AMD EPYC)."]}}